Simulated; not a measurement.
{"formula": "AcRhSnO6", "space_group": "P-31c", "property": "Bader charges", "method": {"name": "r²SCAN, with Bader's analysis of the density", "program": "our DFT code", "known_error": "In our tests on over 100 crystals, our DFT code's and VASP's mean charges of an element differed by 0.01 e in the median, and by about 0.3 e at most, in perchlorates, where our DFT code's match a calculation with all the electrons."}, "notes": ["A Bader charge is not an oxidation state: in a salt it's usually smaller, and in an alloy it also counts how the atoms share the space.", "Our own script averages the atoms' charges, and gives any maximum of the density on a bond between two like atoms of a non-metal or metalloid to those atoms.", "Electrons between the atoms, as in an electride, count as an atom's unless the density has a maximum there.", "The values leave out spin–orbit coupling.", "The remaining notes are on the crystal's structure and ground state.", "Without a U, r²SCAN can turn an insulating oxide or halide with moments into a metal.", "The magnetic orders were compared without spin–orbit coupling, which is strong on Rh, and can change which is lowest.", "r²SCAN can give a metal moments that are too large, or that the real one lacks, and can choose the wrong order."], "caution": "The crystal's structure or ground state is in some doubt; see the notes after the results.", "values": {"mean_charges_e": {"Rh": 1.85, "Ac": 2.42, "Sn": 2.54, "O": -1.14}, "mean_basin_volumes_Å3": {"Rh": 10.2, "Ac": 22.8, "Sn": 10.1, "O": 14.7}}, "structure": {"cell": {"a": 5.316, "c": 10.703}, "sites": [["Rh", "2c", "1/3", "2/3", 0.25], ["Ac", "2b", 0, 0, 0], ["Sn", "2d", "2/3", "1/3", 0.25], ["O", "12i", 0.0147, 0.3834, 0.1456]], "relaxed_in": "r²SCAN", "starting_structure": "a calculated one from the Alexandria database"}, "ground_state": {"method": "r²SCAN", "program": "our DFT code", "energy_above_hull_meV_per_atom": 81, "magnetic_order": "ferromagnetic", "kind_of_order_is_decided_in_this_method": false}, "notes_on_the_results": {"notes": ["The remaining notes are on the crystal's structure and ground state.", "The magnetic order is undecided, since the lowest states are too close to rank with confidence.", "The Rh ions lie on a symmetry axis and, by a rough count from the net moment, may have their d level partly filled, and no run started from a Jahn–Teller distortion that alternates from ion to ion. So r²SCAN could have missed a gap that needs such a distortion, or an order of the orbitals or charges."]}, "run_times": {"this_property": ["Our DFT code, r²SCAN single point with Bader charges (18 atoms, 600 k-points, spin-polarised): 63 s on 16 vCPUs (Intel Xeon)."]}}